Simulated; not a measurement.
{"formula": "Tl2HgCdF6", "space_group": "C2/m", "property": "relaxed structure and formation energy", "method": {"name": "r²SCAN", "program": "our DFT code", "known_error": "On oxides and halides in our tests, it missed measured formation enthalpies by 0.07 eV per atom and volumes by 1% on average. Its competing phases and elements may have used any of our builds. Put on one zero, their energies agreed within 0.13 meV per atom in nine of ten, but about one magnetic run in fifty ended in another state."}, "notes": ["A learned potential took the relaxation's first steps, and DFT finished it. No distortion of lower symmetry was looked for, except any that an order of spins or orbitals brings, so the crystal may be unstable against one.", "The values with spin–orbit coupling rest on a further run, with no atom moved. All the others leave it out. In our tests on six compounds, our DFT code and VASP differed by 0.01 eV per atom on average in the coupling's effect on the formation energy.", "The hull is built from a list of measured and predicted phases of these elements, in the same method. Most of those were relaxed by a learned potential and then loosely by DFT, which in a few left the potential's cell as it was.", "Without spin–orbit coupling, which lowers free atoms of Tl, Pb, Bi and Po, the cohesive energy is too high.", "A label such as F1 counts that element's sites, in the structure's order.", "Our list of phases has no other structure of this formula, so none was compared.", "Without spin–orbit coupling, the gap in r²SCAN of a halide of Tl or Pb is typically about 10% too narrow.", "With spin–orbit coupling a gap in r²SCAN is usually too narrow, so it needn't be nearer the real one than the gap without."], "structure": {"cell": {"a": 10.792, "b": 6.196, "c": 6.406, "beta": 125.6}, "sites": [["Tl", "4i", 0.2484, 0, 0.7361], ["Hg", "2a", 0, 0, 0], ["Cd", "2d", 0, 0.5, 0.5], ["F", "4i", 0.2539, 0, 0.1786], ["F", "8j", 0.05, 0.2507, 0.3087]], "relaxed_in": "r²SCAN", "before_relaxation": {"source": "a calculated one from the Alexandria database", "space_group": "P2_1/c", "cell": {"a": 6.379, "b": 6.4, "c": 11.035, "beta": 125.31}, "sites": [["Tl", "4e", 0.2414, 0.0321, 0.7499], ["Hg", "2a", 0, 0, 0], ["Cd", "2d", 0.5, 0, 0.5], ["F", "4e", 0.1777, 0.2107, 0.4587], ["F", "4e", 0.2487, 0.7189, 0.4573], ["F", "4e", 0.3331, 0.0206, 0.2544]]}}, "values": {"formation_energy_eV_per_atom": -1.993, "energy_above_hull_meV_per_atom": 20, "cohesive_energy_eV_per_atom": 3.09, "band_gap_eV": 3.57, "gap_is_direct": true, "least_direct_gap_eV": 3.57, "density_g_per_cm3": 7.97, "volume_Å3_per_atom": 17.41, "magnetic_order": "none", "formation_energy_with_spin_orbit_eV_per_atom": -1.947, "band_gap_with_spin_orbit_eV": 3.46, "least_direct_gap_with_spin_orbit_eV": 3.48, "dimensions_of_bonding": 3, "is_polar": false, "nearest_neighbours_Å": {"Cd–F": 2.22, "Hg–F": 2.27, "Tl–F": 2.77}, "neighbours": {"Tl": "7 F at 2.77 to 3.15 Å [2 more F at 3.43 Å]", "Hg": "6 F (2 at 2.27 and 4 at 2.32 Å) [HgF₆ octahedron, angles 84 to 96°]", "Cd": "6 F at 2.22 Å [CdF₆ octahedron]", "F1": "1 Cd at 2.22 Å, 1 Hg at 2.27 Å (Cd–F–Hg 155°) and 3 Tl (1 at 2.80 and 2 at 3.15 Å)", "F2": "1 Cd at 2.22 Å, 1 Hg at 2.32 Å (Cd–F–Hg 158°) and 2 Tl at 2.77 and 2.82 Å"}, "shortest_distances_of_other_pairs_Å": {"Tl–Cd": 3.79, "Tl–Hg": 3.81}, "lowest_mixture_of_other_formulas": [{"formula": "Tl3F5", "space_group": "Pnma", "share_of_atoms": 0.4, "formation_energy_eV_per_atom": -2.007, "structure_is_from": "Alexandria"}, {"formula": "TlCdF3", "space_group": "Pbam", "share_of_atoms": 0.25, "formation_energy_eV_per_atom": -2.26, "structure_is_from": "the Materials Project"}, {"formula": "HgF", "space_group": "I4/mmm", "share_of_atoms": 0.2, "formation_energy_eV_per_atom": -1.358, "structure_is_from": "the Materials Project"}, {"formula": "CdF2", "space_group": "Fm-3m", "share_of_atoms": 0.15, "formation_energy_eV_per_atom": -2.495, "structure_is_from": "the Materials Project"}], "energy_above_that_mixture_meV_per_atom": 20}, "notes_on_the_results": {"notes": ["The crystal's relaxation began in space group P2_1/c with 20 atoms in the primitive cell, and ended within 0.03 Å of the higher symmetry of space group C2/m.", "Through its 7 F, Tl shares edges with 4 Tl, 3 Hg and 3 Cd, and corners with 2 Tl, 1 Hg and 1 Cd. Through its 6 F, Hg shares edges with 6 Tl, and corners with 2 Tl and 6 Cd. Through its 6 F, Cd shares edges with 6 Tl, and corners with 2 Tl and 6 Hg.", "The formation energy is relative to hcp Tl, solid Hg, hcp Cd and F₂ molecules.", "No moments survive from a start with parallel spins.", "The band gap is direct, at the zone-boundary point k = (1, 0, 0). Here k is in the reciprocal axes of the conventional cell."]}, "run_times": {"relaxation_and_ground_state": ["The learned potential PET-MAD, first guess at the structure, which DFT may not use (20 atoms): 11 s on 4 vCPUs (Intel Xeon).", "Our DFT code, r²SCAN single point, 3 runs: from 5 s (10 atoms, 45 k-points) to 25 s (20 atoms, 36 k-points, spin-polarised) on 4 vCPUs, summing to 50 s.", "Our DFT code, r²SCAN relaxation, 4 runs: from 4 s (20 atoms, 36 k-points, 2 steps) to 26 s (20 atoms, 36 k-points, 9 steps) on 16 vCPUs, summing to 57 s.", "Our DFT code, r²SCAN relaxation (10 atoms, 60 k-points, 2 steps): 7 s on 4 vCPUs (AMD EPYC).", "Our DFT code, r²SCAN single point with band energies, 2 runs (10 atoms, 60 k-points): 16 s (bands at 116 k-points) and 16 s (bands at 41 k-points) on 4 vCPUs.", "Our DFT code, r²SCAN+SOC single point with band energies, 2 runs (10 atoms, 45 k-points): 9 s (bands at 7 k-points) and 12 s (with a search for the band edges over many further k-points) on 16 vCPUs (Intel Xeon).", "Together these used 27 vCPU-minutes."]}}